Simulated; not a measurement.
{"formula": "K2Au(IO3)5", "space_group": "Cmc2_1", "property": "Mössbauer parameters", "of": {"nucleus": "197Au"}, "method": {"name": "r²SCAN", "program": "dft", "known_error": "Those of linear gold(I) were 11 to 38% too small, and those of square-planar gold(III) up to 1.9 mm/s off, most of all where the measured one is near zero."}, "notes": ["Spin–orbit coupling is left out, which can move the gradients at and beside Au and I. In our tests it moved some heavy elements' by next to nothing, and Bi's in Bi₂Se₃ by over half.", "The remaining notes are on the crystal's structure and ground state.", "In our tests on compounds of Rh, Ir, Pd, Pt or Au with oxygen or a halogen, the gap in r²SCAN was typically 30 to 50% narrower than HSE06's, which may itself be too wide."], "structure": {"cell": {"a": 11.575, "b": 11.733, "c": 11.542}, "sites": [["K", "8b", 0.2301, 0.2383, 0], ["Au", "4a", 0, 0.0119, 0.1127], ["I", "4a", 0, 0.2388, 0.2763], ["I", "4a", 0, 0.256, 0.7199], ["I", "4a", 0, 0.501, 0.991], ["I", "8b", 0.2433, 0.4831, 0.2432], ["O", "4a", 0, 0.1567, 0.5901], ["O", "4a", 0, 0.1821, 0.122], ["O", "4a", 0, 0.3635, 0.919], ["O", "8b", 0.1169, 0.3422, 0.6643], ["O", "8b", 0.1189, 0.4298, 0.4147], ["O", "8b", 0.1206, 0.1582, 0.3307], ["O", "8b", 0.1454, 0.3931, 0.1623], ["O", "8b", 0.1586, 0.1203, 0.8036], ["O", "8b", 0.1715, 0.0159, 0.1057]], "relaxed_in": "r²SCAN", "starting_structure": "a calculated one from the Materials Project"}, "values": {"sites": {"Au": {"isomer_shift_mm_per_s": null, "quadrupole_splitting_mm_per_s": 1.66, "Vzz_1e21_V_per_m2": 15.6, "asymmetry": 0.12, "Vzz_axis": "at 88° to its shortest bond (to O)"}}}, "ground_state": {"method": "r²SCAN", "program": "dft", "energy_above_hull_meV_per_atom": 0, "magnetic_order": "none"}, "notes_on_the_results": {"notes": ["The parameters are for atoms at rest. Velocities are for the γ ray of 77.3 keV. The splitting has the sign of eQVzz, for the ground level's tabulated quadrupole moment Q of +547 mb (Stone, IAEA, INDC(NDS)-0833, 2021).", "At Au the isomer shift comes out as +0.68 mm/s.", "By Löwdin's projections in the DFT code, Au's d orbitals hold 8.98 electrons, and dxy + dx²−y² − (dxz + dyz)/2 − dz² is −0.72, with z along the axis of Vzz. These counts move charge from anions to cations, so they compare only between sites with like neighbours, and to about 0.03 electron. A positive imbalance makes Vzz more positive, but uneven p orbitals, which aren't counted, often outweigh it.", "The isomer shift is against a source in Pt, from the density at the nucleus by a straight line that is fitted to the measured shifts of 12 sites. It misses those by nearly a fifth of their range, so the shift isn't given as a value."]}, "run_times": {"this_property": ["r²SCAN single point with electric field gradients (46 atoms, 72 k-points): 4.3 min on 4 vCPUs (Intel Xeon).", "r²SCAN single point (46 atoms, 72 k-points): 53 s on 16 vCPUs (AMD EPYC).", "Together these used 31 vCPU-minutes."]}}